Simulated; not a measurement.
{"formula": "La2RuAgGa", "space_group": "P2_1/m", "property": "Bader charges", "method": {"name": "r²SCAN, with Bader's analysis of the density", "program": "our DFT code", "known_error": "In our tests on over 100 crystals, our DFT code's and VASP's mean charges of an element differed by 0.01 e in the median, and by about 0.3 e at most, in perchlorates, where our DFT code's match a calculation with all the electrons."}, "notes": ["Sites are numbered by element in the order of the structure's list, and are given only where an element's atoms differ by 0.05 e or more.", "A Bader charge is not an oxidation state: in a salt it's usually smaller, and in an alloy it also counts how the atoms share the space.", "Our own script averages the atoms' charges, and gives any maximum of the density on a bond between two like atoms of a non-metal or metalloid to those atoms.", "Electrons between the atoms, as in an electride, count as an atom's unless the density has a maximum there."], "structure": {"cell": {"a": 7.638, "b": 4.283, "c": 7.942, "beta": 108.31}, "sites": [["La", "2e", 0.1369, 0.25, 0.3546], ["La", "2e", 0.2679, 0.25, 0.9546], ["Ru", "2e", 0.8643, 0.25, 0.8927], ["Ag", "2e", 0.6618, 0.25, 0.3399], ["Ga", "2e", 0.5483, 0.25, 0.6772]], "relaxed_in": "r²SCAN", "starting_structure": "a calculated one from the Alexandria database"}, "values": {"mean_charges_e": {"La": 1.26, "Ru": -1.29, "Ag": -1.02, "Ga": -0.2}, "charges_of_unlike_sites_e": {"La1": 1.3, "La2": 1.22}, "mean_basin_volumes_Å3": {"La": 24.7, "Ru": 24.4, "Ag": 29.2, "Ga": 20.3}}, "ground_state": {"method": "r²SCAN", "program": "our DFT code", "energy_above_hull_meV_per_atom": 93, "magnetic_order": "none"}, "run_times": {"this_property": ["Our DFT code, r²SCAN single point with Bader charges (10 atoms, 384 k-points): 22 s on 16 vCPUs (AMD EPYC)."]}}